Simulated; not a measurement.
{"film": "amorphous In–Zn oxide (In:Zn = 1:3)", "defect": "one added H", "method": "Plane-wave PAW DFT in VASP 6.6.1, with the potentials In_d, Ga_d_GW, Zn, O and H, at 450 eV, in a periodic amorphous cell of about 72 metal atoms, made self-consistent at the one k-point (¼, ¼, ¼). Each run begins with a rough one in PBEsol, which in a charged cell gives a BRMIX warning, as it starts from neutral atoms. Every run is a single point at a structure that r²SCAN relaxed in our DFT code, in a cell that a learned potential had quenched. A defect's structure is a minimum from a search about one site. It needn't be the lowest there, nor its charge the stable one. The cell has one defect for about 100 O, and a uniform background cancels any charge. Its O are matched to the perfect film's by the least movement, which also names any vacant site, and a distance from the defect is from the nearest of that site and its H. r²SCAN and LAK are meta-GGAs, and HSE06 is a screened hybrid. A shift is a core electron's binding energy, as XPS sees it, less its element's mean in the perfect cell. An initial-state shift has no hole, and is that of the depth of r²SCAN's 1s level, for the metals too. A shift with the hole comes from the cost in total energy of taking an electron from one atom's O 1s, In 3d, Ga 2p or Zn 2p shell and out of the cell, while the valence electrons relax, without spin, and the atoms and the other core electrons are held. That cost less the 1s level's depth is set against its mean over eight O, or two atoms of that metal, drawn at random from the perfect cell, and the difference is added to the initial-state shift. A defect's cell is aligned with the perfect one on the levels of the half of the atoms that lie furthest from the defect. The atoms described are any hydroxyl's O, the nearest metal to any H on metal and, where electrons are trapped, the nearby metal or pair of metals whose spheres gain most s electrons in r²SCAN. Beside an H, those must also match the metals that hold the electrons in our DFT code. If that leaves no O or no metal, the most changed one is added, which is that within 4 Å whose 1s level the defect moves most, up or down. In, Ga and Zn count as bonded to O within 2.65, 2.35 and 2.5 Å, and to H within 2.45, 2.2 and 2.25, and H to O within 1.3.", "film's_making": "The film is modelled by 7 cubic, periodic and stoichiometric cells of 153 atoms, with no surface and no hydrogen of their own. A learned potential cooled each from a melt, at 30 K/ps from 1,900 to 700 K, at no pressure. Most compositions were cooled more slowly, but those like this one then tend to crystallise. 3 more of this film's cells were dropped for beginning to crystallise. r²SCAN relaxed the cells to zero pressure, though a cube keeps a shear stress of about 1 GPa, and aged them: it put a vacancy (neutral, and +2) or a proton at each O, or a hydride beside each metal atom, relaxed, undid that and relaxed again, and kept any form that was over 0.04 eV lower with no O–O or metal–metal bond. A wider search can still find lower ones. A sputtered or ALD film isn't made so, and its structure may differ.", "known_errors": "An initial-state shift can have the wrong sign beside a defect: in our first 450 or so defects, r²SCAN's hole added 0.4 to 1.0 eV at a hydroxyl, and took 0.3 to 1.0 eV from a metal with trapped electrons, 0.2 ± 0.1 from a hydride's metal and 0.1 ± 0.2 from an O beside a vacancy. Beside a charged defect that was alone, with no free carriers, the shifts would be roughly 0.2 eV higher for each positive charge and lower for each negative one, which can be 100% of them, and that isn't added. The few drawn atoms leave the zero of the shifts with a hole unsure by about 0.04 eV, or 8% of a shift of 0.5 eV. In five defects' cells, a cutoff of 600 eV or four k-points moved r²SCAN's shifts by at most 0.01 eV, or 2% of their mean size. Between gases, such shifts were within about 5% of those of PySCF with all electrons, though each metal had only two or three gases. No larger cell was tried, and no second code has repeated a film.", "lab_check": "Against hydroxyls' measured O 1s shifts in eight crystalline hydroxides and oxyhydroxides, r²SCAN's were 14% (0.16 eV) off on average, mostly too small, which passes our bar of 25%. LAK's and HSE06's were 12% off. In amorphous InGaZnO₄, ZnGa₂O₄ and ZnAl₂O₄, seven separations of O 1s from a metal's line, less the same in that metal's own oxide, were 92% (0.23 eV) off in r²SCAN, which misses that bar, though the sources themselves scatter by 0.1 to 0.3 eV. The shifts of metal–metal bonds in GaSe and InSe had the right sign and were 33% too small, but are too few for a test. No shift at a vacancy or a hydride was checked.", "series": "XPS shifts: added H atoms in amorphous In–Zn oxide (In:Zn = 1:3)", "cell": {"name": "cell 6, site 133", "atoms_with_no_defect": "In18 Zn54 O81", "side_Å": 12.46, "film's_density_g/cm³": 6.03}, "charge": "−1", "hydrogen_is": "a hydroxyl", "atoms_within_4_Å_of_the_defect_or_described_below,_by_their_numbers_in_this_cell,_xyz_in_Å": "H 153: 0.00 0.00 0.00; O 133: -0.16 0.86 -0.42; O 125: -1.22 -1.35 1.14; O 130: 0.62 0.49 2.34; In 3: -2.42 0.79 -0.34; Zn 57: 0.02 1.11 -2.44; In 16: 0.12 2.46 1.12; O 121: 0.71 -2.53 -1.00; Zn 61: -1.44 0.01 2.51; Zn 58: -0.16 -2.85 0.74; Zn 35: 1.74 -1.08 2.13; O 89: -1.91 1.91 1.47; O 87: 3.16 -0.73 0.59; O 88: 1.26 -0.24 -3.07; O 149: -1.92 1.06 -2.55; Zn 29: 3.07 1.20 0.71; Zn 31: 0.31 -1.92 -2.79; O 144: 2.11 2.92 0.49; In 0: 2.72 -2.61 -0.42; O 103: 0.71 2.94 -2.30; O 99: 1.66 -3.05 1.57; Zn 59: -3.06 -1.98 1.12; Zn 51: -4.58 -0.43 -0.97", "about_this_form": ["In r²SCAN this form's highest filled level lies over the conduction edge or within 0.3 eV of it, so in a larger cell the band may take its electrons.", "Its H is bonded as at charge +1, and metals nearby trap the two further electrons. Except in Ga-rich films with no In, such forms nearly always lie over their site's form at +1 in HSE06, even with the Fermi level at the conduction edge.", "The film doesn't go back once this defect is undone, so its changes include a lasting rearrangement."], "atoms": [{"line": "O 1s of atom 133", "is": "a hydroxyl's O", "neighbours_(and_how_many_O_each_metal_has)": "Zn at 2.05 Å (4 O), In at 2.23 Å (6 O), In at 2.27 Å (4 O); H at 0.974 Å", "from_the_defect_Å": 0.97, "in_the_perfect_film": "Zn at 1.97 Å (4 O), In at 2.11 Å (5 O), In at 2.13 Å (5 O)", "moved_from_there_Å": 0.61, "initial-state_shift_in_r²SCAN_eV": 0.73, "of_which_the_change_from_the_perfect_film_eV": 1.05, "shift_with_the_hole_eV": {"r²SCAN": 1.49, "LAK": 1.63, "HSE06": 1.48}}, {"line": "In 3d of atom 3", "is": "a metal with a share of the trapped electrons", "neighbours": "O at 2.19, 2.27, 2.28 and 2.29 Å; nearest metal Zn at 2.55 Å", "from_the_defect_Å": 2.57, "in_the_perfect_film": "O at 2.09, 2.13, 2.16, 2.19 and 2.31 Å; nearest metal Zn at 2.99 Å", "moved_from_there_Å": 0.99, "s_electrons_gained_in_r²SCAN": 0.15, "initial-state_shift_in_r²SCAN_eV": 0.21, "of_which_the_change_from_the_perfect_film_eV": 0.06, "shift_with_the_hole_eV": {"r²SCAN": -0.35, "LAK": -0.35, "HSE06": -0.43}}, {"line": "Zn 2p of atom 51", "is": "a metal with a share of the trapped electrons", "neighbours": "O at 1.97, 2.09 and 2.12 Å; nearest metal In at 2.55 Å", "from_the_defect_Å": 4.7, "in_the_perfect_film": "O at 1.95, 1.96, 2.02 and 2.03 Å; nearest metal Zn at 2.94 Å", "moved_from_there_Å": 0.33, "s_electrons_gained_in_r²SCAN": 0.08, "initial-state_shift_in_r²SCAN_eV": 1.0, "of_which_the_change_from_the_perfect_film_eV": 0.65, "shift_with_the_hole_eV": {"r²SCAN": 0.3, "LAK": 0.27, "HSE06": 0.25}}], "other_atoms_within_4_Å": {"columns": "the atom (and its neighbours), its distance from the defect in Å, its initial-state shift in r²SCAN, and the change in that from the perfect film, in eV", "rows": ["O 125 (Zn3, was InZn3) 2.14 -0.59 -0.80", "O 130 (InZn3, was Zn3) 2.47 -0.04 0.61", "Zn 57 (4 O) 2.68 -0.23 -0.01", "In 16 (6 O, was 5 O) 2.70 0.04 0.16", "O 121 (InZn3) 2.81 -0.46 -0.07", "Zn 61 (5 O, was 4 O) 2.90 -0.41 -0.28", "Zn 58 (4 O) 2.94 -0.22 -0.07", "Zn 35 (4 O) 2.95 0.38 0.54", "O 89 (In3Zn2, was In3Zn) 3.08 -0.38 -0.02", "O 87 (InZn3) 3.30 0.00 -0.06", "O 88 (InZn3) 3.33 0.22 -0.06", "O 149 (InZn3) 3.37 -0.20 -0.43", "Zn 29 (4 O) 3.37 0.35 0.20", "Zn 31 (4 O) 3.40 -0.34 -0.01", "O 144 (InZn3) 3.64 0.35 0.24", "In 0 (6 O) 3.79 -0.08 -0.05", "O 103 (Zn4) 3.80 -0.12 0.03", "O 99 (In2Zn3, was InZn3) 3.81 -0.02 0.17", "Zn 59 (4 O) 3.81 0.11 -0.27"]}, "initial-state_shifts_in_r²SCAN_of_the_cell's_80_O_other_than_a_hydroxyl's": {"mean_change_from_the_perfect_film_of_the_10_within_4_Å_eV": -0.04, "greatest_eV": {"here": 0.56, "at_the_same_sites_in_the_perfect_film": 0.8}, "number_over_+0.8_eV": {"here": 0, "at_the_same_sites_in_the_perfect_film": 1}}, "rough_addition_to_the_shifts_beside_the_defect_if_it_were_alone,_with_no_background_or_free_carriers,_as_a_point_charge_in_the_film's_calculated_static_permittivity_eV": -0.2, "mean_seconds_for_one_hole_on_16_vCPUs,_with_the_last_two_starting_from_r²SCAN's_orbitals": {"the start in PBEsol": 216, "r²SCAN": 362, "LAK": 514, "HSE06": 1994}, "run_times": ["r²SCAN ground state, with core levels and field gradients, in VASP, 2 runs (153 to 154 atoms): 536 to 685 s each on 16 vCPUs (Intel Xeon).", "single points with a core hole in r²SCAN, then LAK, then HSE06, in VASP, 3 runs (154 atoms): 2,513 to 3,402 s each on 16 vCPUs (AMD EPYC, Intel Xeon).", "LAK ground state, with core levels and field gradients, in VASP (154 atoms): 792 s on 16 vCPUs (AMD EPYC).", "HSE06 ground state, with core levels and field gradients, in VASP (154 atoms): 2,676 s on 16 vCPUs (AMD EPYC)."]}